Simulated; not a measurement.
{"formula": "Zr2Ir3Si5", "space_group": "Ibam", "property": "relaxed structure and formation energy", "method": {"name": "r²SCAN", "program": "our DFT code", "known_error": "On alloys and other crystals with few anions or none in our tests, it missed measured formation enthalpies by 0.05 eV per atom and volumes by 1.5% on average. Its competing phases and elements may have used any of our builds. Put on one zero, their energies agreed within 0.13 meV per atom in nine of ten, but about one magnetic run in fifty ended in another state."}, "notes": ["A learned potential took the relaxation's first steps, and DFT finished it. No distortion of lower symmetry was looked for, except any that an order of spins or orbitals brings, so the crystal may be unstable against one.", "The values with spin–orbit coupling rest on a further run, with no atom moved. All the others leave it out. In our tests on six compounds, our DFT code and VASP differed by 0.01 eV per atom on average in the coupling's effect on the formation energy.", "The hull is built from a list of measured and predicted phases of these elements, in the same method. Most of those were relaxed by a learned potential and then loosely by DFT, which in a few left the potential's cell as it was.", "In our tests the cohesive energies of 22 transition metals missed by 0.4 eV per atom on average, and a compound carries its elements' errors in proportion.", "The states at the Fermi level are averaged over about 0.1 eV.", "A label such as Ir1 counts that element's sites, in the structure's order.", "The formation energy is relative to ω-Zr (lower in r²SCAN than its usual form), fcc Ir and diamond Si.", "Our list of phases has no other structure of this formula, so none was compared."], "structure": {"cell": {"a": 9.942, "b": 10.929, "c": 5.774}, "sites": [["Zr", "8j", 0.219, 0.3661, 0], ["Ir", "4a", 0, 0, 0.25], ["Ir", "8j", 0.1174, 0.6393, 0], ["Si", "4b", 0.5, 0, 0.25], ["Si", "8g", 0, 0.2284, 0.25], ["Si", "8j", 0.1562, 0.1057, 0]], "relaxed_in": "r²SCAN", "before_relaxation": {"source": "a calculated one from the Alexandria database", "space_group": "Ibam", "cell": {"a": 9.974, "b": 11.008, "c": 5.812}, "sites": [["Zr", "8j", 0.2202, 0.3662, 0], ["Ir", "4a", 0, 0, 0.25], ["Ir", "8j", 0.1159, 0.6393, 0], ["Si", "4b", 0.5, 0, 0.25], ["Si", "8g", 0, 0.2273, 0.25], ["Si", "8j", 0.1571, 0.1058, 0]]}}, "values": {"formation_energy_eV_per_atom": -0.905, "energy_above_hull_meV_per_atom": 4, "cohesive_energy_eV_per_atom": 6.51, "band_gap_eV": 0.0, "states_at_fermi_level_per_eV_per_atom": 0.23, "unenhanced_sommerfeld_coefficient_mJ_per_K2_per_mol_of_atoms": 0.53, "density_g_per_cm3": 9.52, "volume_Å3_per_atom": 15.68, "magnetic_order": "none", "formation_energy_with_spin_orbit_eV_per_atom": -0.894, "band_gap_with_spin_orbit_eV": 0.0, "states_at_fermi_level_with_spin_orbit_per_eV_per_atom": 0.24, "dimensions_of_bonding": 3, "is_polar": false, "nearest_neighbours_Å": {"Ir–Si": 2.28, "Zr–Si": 2.9}, "neighbours": {"Zr": "10 Si at 2.90 to 3.31 Å and 5 Ir at 2.97 to 3.34 Å", "Ir1": "6 Si (4 at 2.41 and 2 at 2.50 Å) and 2 Ir at 2.89 Å", "Ir2": "5 Si (1 at 2.28, 2 at 2.35 and 2 at 2.40 Å) and 5 Zr at 2.97 to 3.34 Å", "Si1": "4 Ir at 2.40 Å, 4 Si (2 at 2.89 and 2 at 2.97 Å) and 4 Zr at 2.99 Å", "Si2": "3 Ir (2 at 2.35 and 1 at 2.50 Å), 2 Si at 2.51 Å and 4 Zr (2 at 3.01 and 2 at 3.31 Å) [3 more Si at 2.89 to 2.97 Å]", "Si3": "3 Ir (1 at 2.28 and 2 at 2.41 Å), 2 Si at 2.51 Å and 4 Zr (1 at 2.90, 1 at 2.91 and 2 at 3.16 Å)"}, "shortest_distances_of_other_pairs_Å": {"Zr–Zr": 3.89}, "lowest_mixture_of_other_formulas": [{"formula": "Ir3Si5", "space_group": "P2_1/c", "share_of_atoms": 0.48, "formation_energy_eV_per_atom": -0.666, "structure_is_from": "the Materials Project"}, {"formula": "ZrIrSi", "space_group": "Pnma", "share_of_atoms": 0.36, "formation_energy_eV_per_atom": -1.2, "structure_is_from": "the Materials Project"}, {"formula": "ZrSi", "space_group": "Cmcm", "share_of_atoms": 0.16, "formation_energy_eV_per_atom": -0.98, "structure_is_from": "the Materials Project"}], "energy_above_that_mixture_meV_per_atom": 4}, "notes_on_the_results": {"notes": ["The relaxed crystal is itself among the listed phases, one from Alexandria.", "No lower state came from starting with parallel spins.", "It has no gap, as the valence and conduction bands overlap, by at least 0.66 eV.", "With spin–orbit coupling it has no gap, as the valence and conduction bands overlap by at least 0.56 eV. Without it there is none, as they overlap by at least 0.66 eV. The two overlaps come from different k-points, so a change in them needn't all be the coupling's."]}, "run_times": {"relaxation_and_ground_state": ["The learned potential PET-MAD, first guess at the structure, which DFT may not use (20 atoms): 20 s on 4 vCPUs (AMD EPYC).", "Our DFT code, r²SCAN single point, 2 runs (20 atoms): 13 s (32 k-points, spin-polarised) and 55 s (96 k-points, light settings) on 4 vCPUs (AMD EPYC).", "Our DFT code, r²SCAN single point, 3 runs (20 atoms): from 11 s (96 k-points, spin-polarised, light settings) to 16 s (320 k-points) on 16 vCPUs (Intel Xeon), summing to 42 s.", "Our DFT code, r²SCAN relaxation (20 atoms, 144 k-points, 6 steps): 17 s on 16 vCPUs (AMD EPYC).", "Our DFT code, r²SCAN single point with band energies, 3 runs (20 atoms, 144 k-points): from 9 s (bands at 27 k-points) to 1.7 min (bands at 424 k-points) on 16 vCPUs, summing to 2.2 min.", "Our DFT code, r²SCAN single point with band energies (20 atoms, 144 k-points, bands at 18 k-points): 21 s on 4 vCPUs (AMD EPYC).", "Our DFT code, r²SCAN single point with density of states (20 atoms, 75 k-points, 600-point k-mesh for the density of states): 28 s on 16 vCPUs (Intel Xeon).", "Our DFT code, r²SCAN+SOC single point with density of states (20 atoms, 75 k-points, 600-point k-mesh for the density of states): 68 s on 16 vCPUs (AMD EPYC).", "Our DFT code, r²SCAN+SOC single point with band energies (20 atoms, 75 k-points, bands at 12 k-points): 3 s on one H100 GPU.", "Together these used 84 vCPU-minutes and 3 s of an H100."]}}